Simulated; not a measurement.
{"formula": "CoRhSb2", "space_group": "Pnnm", "property": "altermagnetism and spin splitting", "method": {"name": "r²SCAN", "program": "dft", "known_error": "Its classing of a given order agreed with a second analysis for all 137 antiferromagnets in our tests, so it is as sure as the calculated order and structure."}, "notes": ["The values leave out spin–orbit coupling.", "The remaining notes are on the crystal's structure and ground state.", "r²SCAN puts the magnetic metals Cr, Fe and Co too low in energy beside many of their compounds, so one that has been made can seem unstable, most of all where that element is among its competing phases.", "r²SCAN can give a metal moments that are too large, or that the real one lacks, and can choose the wrong order."], "structure": {"cell": {"a": 5.411, "b": 6.812, "c": 3.945}, "sites": [["Co", "2a", 0, 0, 0], ["Rh", "2d", 0, 0.5, 0.5], ["Sb", "4g", 0.2588, 0.336, 0]], "relaxed_in": "r²SCAN", "starting_structure": "a calculated one from the Open Quantum Materials Database"}, "values": {"is_altermagnet": false, "largest_spin_moment_within_a_sphere_μB": 1.01}, "ground_state": {"method": "r²SCAN", "program": "dft", "energy_above_hull_meV_per_atom": 128, "magnetic_order": "antiferromagnetic"}, "notes_on_the_results": {"notes": ["In the calculated order, spins are opposed in all of the Co–Co pairs at 3.95 Å and in half at 4.78 Å. The real crystal's pattern can be another.", "It isn't an altermagnet, since a translation takes one spin's atoms to the other's, which makes the two spins' bands the same at every k-point. None of the orders that were searched is one."]}}